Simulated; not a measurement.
{"material": "amorphous Ge₂₂Te₅₈Se₂₀", "family": "selector and phase-change alloys", "design": {"base": "Te", "second": "Se", "second_percent": 20, "third": "Ge", "third_percent": 22, "fourth": null, "fourth_percent": 0}, "nominal_atomic_percent": {"Ge": 22.0, "Se": 20.0, "Te": 58.0}, "method": "One cell of this glass, which learned potentials quenched from the melt and DFT then relaxed. One cell's values scatter about the glass's. The melts were cooled under a load, which was chosen to bring six trial glasses near their measured densities. So fast a quench leaves more disorder than a real glass has, and the composition may really crystallise or unmix. The cells were relaxed in r²SCAN+rVV10 at one k-point, without spin, first by VASP and then more tightly by our DFT code, which moved this cell's atoms by up to 0.78 Å. The density, the neighbours, the spectrum and HSE06's levels are our DFT code's, of the cells as it left them. The moduli, the formation energy and any dielectric constant are VASP's, of the cells as VASP had left them. A cell counts as relaxed if no force is over 0.15 eV/Å. A learned potential proposes how the ions follow a strain or a field, and directions in which it slides are pinned. That can leave one cell's modulus a fifth too high. The moduli are Voigt's averages, an upper bound. Neighbours are counted within 0.4 Å of the sum of their covalent radii but not across four-membered rings, and their means are over the atoms. The mean bond length averages each kind of bond's median. The formation energy is from the elements' crystals and molecules, whose runs had their own cutoff and k-meshes, with no correction. The electrons' responses are plain r²SCAN's. The spectrum is our DFT code's, of independent electrons on a 2×2×2 mesh, with the empty bands raised by HSE06's shift. Tauc's line is fitted where α is 100,000 to 400,000 per cm. The index is at 1550 nm, from that spectrum alone. The index leaves out the defects' absorption, below the Tauc gap or under 0.25 eV in r²SCAN. From that cut up to the foot of the range of Tauc's fit, or to 0.2 eV above the cut if that is higher, ε₂ is capped by a curve of Tauc's form, (1 − cut/E)², which is scaled to meet the spectrum there, so that ε₂ falls to zero with no step. That shape is a choice. The cut, and the share of ε₂ that the cap keeps, are the whole glass's. A nearly gapless cell's index can be a fifth from the others'. In plain r²SCAN this cell's gap is 0.77 eV at Γ, but 0.63 eV on the spectrum's mesh, so a gap at Γ overstates its band gap.", "check_against_measurements": {"summary": "Against measurements on chalcogenide films and glasses, this method's mean error, and its root-mean-square error in a change, were: density 3% low and 4% (32 cases, and 1 with no value); Young's modulus 14% low and 20% (32 cases); index 7% high and 11% (18 cases); dielectric constant κ 4% high and 24% (8 cases, and 2 with no value); Tauc gap 22% low and 29% (27 cases). Over amorphous materials of all sorts, they were 1% high and 2% for 50 bond lengths, and 1% high and 13% for 53 coordination numbers. Between like materials the Tauc gap did no better than predicting no change. There were too few cases to judge dielectric constant κ. No formation energy or thermal conductivity was compared. The check didn't have the cap on the spectrum, or our DFT code's relaxation, spectra and levels, so the errors with those are untested.", "properties": {"density": {"bar": "met", "least_change_taken_as_resolved": "10%"}, "Young's modulus": {"bar": "missed, with an error in a change of 20%, against a bar of 13% and 44% for predicting no change", "least_change_taken_as_resolved": "22%"}, "refractive index": {"bar": "missed, with an error in a change of 11%, against a bar of 3.5% and 22% for predicting no change", "least_change_taken_as_resolved": "13%"}, "mean bond length": {"bar": "missed, with an error in a change of 2.7% among films, against a bar of 2% and 22% for predicting no change", "least_change_taken_as_resolved": "4%"}, "mean coordination number": {"bar": "missed, with an error in a change of 13% (15% among films), against a bar of 10% and 69% for predicting no change", "least_change_taken_as_resolved": "17%"}}, "failed": {"Tauc gap, between like materials": "an error in a change of 29%, against a bar of 9% and 24% for predicting no change"}}, "atoms_in_the_cell": {"Ge": 22, "Se": 20, "Te": 58}, "density_g_per_cm3": 5.094, "youngs_modulus_gpa": null, "mean_coordination": 2.44, "mean_bond_length_angstrom": 2.586, "formation_energy_ev_per_atom": -0.008, "static_dielectric_constant": 15.196, "refractive_index": 3.41, "tauc_gap_ev": 0.932, "bulk_modulus_gpa": null, "shear_modulus_gpa": null, "electronic_dielectric_constant": 10.65, "hse06_gap_between_levels_at_gamma_ev": 1.122, "failures": [], "structure_from_the_learned_potential": {"cubic_cell_side_angstrom": 15.064, "positions_angstrom": {"Ge": [[6.399, 12.471, 0.215], [10.974, 6.894, 13.075], [1.925, 5.51, 4.814], [0.138, 14.14, 5.564], [11.723, 8.249, 6.97], [6.579, 14.659, 5.283], [14.301, 10.565, 5.772], [10.496, 14.233, 1.064], [0.696, 1.633, 3.108], [8.509, 2.665, 5.611], [8.436, 2.772, 8.73], [13.383, 6.458, 12.684], [10.518, 2.649, 2.498], [0.159, 1.934, 9.693], [3.001, 4.397, 2.11], [9.653, 4.795, 0.606], [5.789, 9.377, 3.52], [4.417, 4.334, 12.486], [4.132, 7.08, 10.987], [8.48, 8.281, 0.74], [9.786, 6.264, 9.276], [14.902, 2.69, 6.233]], "Se": [[13.468, 2.388, 8.112], [9.291, 5.257, 13.395], [11.492, 0.534, 2.813], [11.865, 4.222, 1.288], [3.72, 4.024, 4.391], [11.313, 5.951, 7.516], [0.612, 4.908, 6.708], [8.711, 6.371, 2.112], [9.725, 1.431, 7.223], [7.182, 3.986, 7.091], [8.604, 2.702, 1.073], [10.629, 7.848, 10.903], [9.636, 4.115, 10.268], [5.638, 5.259, 10.598], [7.105, 1.564, 4.044], [10.053, 3.994, 4.417], [5.124, 14.494, 14.417], [0.874, 5.338, 2.687], [13.704, 2.504, 4.265], [2.975, 6.192, 12.866]], "Te": [[14.196, 8.697, 7.542], [2.259, 9.905, 9.472], [8.158, 8.753, 6.513], [12.893, 14.269, 6.777], [9.995, 13.88, 9.792], [12.09, 11.915, 9.875], [4.106, 13.506, 8.33], [3.316, 2.119, 11.649], [4.876, 9.643, 10.832], [4.427, 7.089, 6.998], [13.179, 11.535, 14.506], [13.775, 13.667, 11.325], [0.765, 14.464, 9.673], [0.372, 8.416, 0.147], [6.441, 8.141, 14.14], [10.79, 8.885, 14.74], [11.06, 8.492, 4.444], [3.634, 8.935, 2.06], [3.672, 13.334, 12.744], [7.875, 12.298, 13.002], [2.225, 7.144, 9.142], [8.736, 13.194, 5.552], [7.985, 14.198, 1.653], [13.796, 8.785, 11.568], [14.971, 9.622, 3.425], [1.289, 11.976, 6.43], [8.024, 10.221, 2.441], [6.34, 7.099, 4.714], [5.634, 12.896, 10.706], [11.726, 12.002, 1.737], [2.382, 3.332, 9.329], [1.233, 9.309, 12.714], [14.897, 5.773, 14.669], [7.734, 9.633, 12.186], [1.767, 0.941, 6.35], [8.152, 12.631, 8.209], [4.904, 5.914, 1.084], [11.516, 14.488, 13.7], [10.7, 1.822, 12.685], [4.739, 13.295, 3.955], [14.941, 14.097, 2.998], [7.973, 1.383, 12.883], [13.348, 7.391, 3.466], [0.291, 13.291, 14.542], [12.125, 12.009, 5.446], [5.432, 0.658, 7.405], [5.166, 11.046, 5.467], [14.126, 2.638, 11.953], [2.635, 2.534, 0.292], [13.475, 4.956, 10.599], [10.249, 9.931, 8.246], [7.208, 0.984, 10.223], [2.003, 12.245, 1.351], [14.989, 2.214, 0.565], [3.791, 10.595, 14.838], [2.467, 8.025, 5.277], [7.425, 7.341, 8.744], [5.853, 3.783, 14.622]]}}, "structure_relaxed_by_dft": {"cubic_cell_side_angstrom": 15.108, "positions_angstrom": {"Ge": [[6.106, 12.765, 15.064], [11.248, 6.866, 13.156], [1.84, 5.433, 4.683], [0.154, 14.137, 5.658], [11.765, 8.228, 7.016], [6.651, 14.688, 5.393], [14.394, 10.505, 5.632], [10.21, 14.061, 1.077], [0.782, 1.433, 3.054], [8.566, 2.628, 5.709], [8.316, 2.821, 8.833], [13.599, 6.555, 12.469], [10.484, 2.538, 2.567], [0.175, 1.98, 9.711], [3.085, 4.461, 2.038], [9.79, 4.766, 0.653], [6.049, 9.402, 3.73], [4.54, 4.601, 12.59], [4.174, 7.037, 10.689], [8.671, 8.311, 0.666], [9.799, 6.242, 9.418], [14.939, 2.643, 6.121]], "Se": [[13.56, 2.305, 8.045], [9.625, 5.163, 13.448], [11.164, 0.293, 2.869], [11.941, 4.065, 1.421], [3.713, 4.026, 4.336], [11.313, 5.953, 7.629], [0.499, 4.887, 6.557], [8.654, 6.354, 2.016], [9.642, 1.408, 7.429], [7.209, 4.039, 7.081], [8.586, 2.765, 1.162], [10.62, 7.874, 11.032], [9.607, 4.083, 10.388], [5.537, 5.077, 10.436], [7.238, 1.493, 4.076], [10.181, 3.864, 4.52], [4.867, 14.684, 14.243], [0.852, 5.213, 2.524], [13.776, 2.344, 4.125], [3.552, 6.737, 12.939]], "Te": [[14.282, 8.675, 7.459], [2.467, 9.871, 9.398], [8.323, 8.746, 6.736], [12.971, 14.154, 6.901], [9.702, 13.957, 10.08], [11.915, 12.17, 10.347], [3.897, 13.659, 8.136], [2.905, 2.609, 12.217], [5.099, 9.475, 10.343], [4.488, 7.083, 6.804], [13.183, 11.329, 14.62], [13.719, 13.906, 11.528], [0.719, 14.53, 9.872], [0.693, 8.161, 0.052], [7.026, 8.353, 13.696], [11.167, 8.638, 15.048], [11.092, 8.32, 4.488], [3.741, 9.491, 2.474], [3.383, 13.41, 12.651], [7.516, 12.656, 12.876], [2.086, 7.069, 9.116], [8.825, 13.289, 5.769], [7.606, 14.063, 1.704], [13.957, 9.053, 11.658], [14.801, 9.604, 3.193], [1.368, 11.917, 6.25], [8.151, 10.234, 2.407], [6.404, 7.001, 4.716], [5.208, 12.955, 10.559], [11.6, 11.913, 1.74], [2.439, 3.329, 9.502], [1.372, 9.358, 12.753], [0.182, 5.636, 14.165], [8.536, 10.108, 12.294], [1.794, 0.95, 6.297], [8.09, 12.597, 8.325], [4.708, 6.23, 1.018], [11.111, 14.319, 13.751], [10.521, 1.726, 12.9], [4.832, 13.185, 4.182], [14.701, 14.056, 3.073], [7.76, 1.761, 12.909], [13.401, 7.257, 3.499], [0.085, 13.246, 14.656], [12.252, 12.0, 5.391], [5.403, 0.729, 7.388], [5.459, 11.027, 5.747], [13.959, 2.738, 11.858], [3.1, 2.309, 0.488], [13.325, 4.994, 10.425], [10.359, 10.052, 8.194], [6.955, 1.118, 10.331], [1.717, 12.64, 1.704], [0.392, 1.919, 0.427], [4.125, 10.906, 0.067], [2.451, 7.936, 5.152], [7.445, 7.293, 8.887], [6.029, 4.261, 14.71]]}}, "structure_as_vasp_had_left_it": {"cubic_cell_side_angstrom": 15.13, "positions_angstrom": {"Ge": [[6.213, 12.832, 15.043], [11.126, 6.948, 13.147], [1.924, 5.397, 4.778], [0.122, 14.147, 5.678], [11.794, 8.176, 7.003], [6.697, 14.731, 5.382], [14.391, 10.526, 5.716], [10.315, 14.23, 0.982], [0.686, 1.468, 3.094], [8.598, 2.678, 5.681], [8.383, 2.832, 8.81], [13.518, 6.58, 12.642], [10.499, 2.614, 2.52], [0.128, 2.003, 9.727], [3.072, 4.336, 2.1], [9.744, 4.836, 0.637], [6.062, 9.465, 3.749], [4.458, 4.369, 12.475], [4.074, 7.024, 10.846], [8.6, 8.354, 0.764], [9.79, 6.27, 9.379], [14.934, 2.635, 6.195]], "Se": [[13.513, 2.358, 8.1], [9.435, 5.317, 13.487], [11.226, 0.388, 2.837], [11.927, 4.152, 1.343], [3.78, 3.972, 4.4], [11.319, 5.9, 7.618], [0.563, 4.858, 6.657], [8.76, 6.418, 2.126], [9.764, 1.5, 7.377], [7.206, 4.026, 7.082], [8.594, 2.793, 1.103], [10.621, 7.894, 10.974], [9.513, 4.158, 10.428], [5.613, 5.214, 10.512], [7.267, 1.522, 4.065], [10.167, 3.954, 4.464], [4.96, 14.741, 14.214], [0.873, 5.139, 2.659], [13.73, 2.385, 4.228], [3.039, 6.245, 12.825]], "Te": [[14.307, 8.61, 7.463], [2.36, 9.887, 9.442], [8.357, 8.761, 6.649], [12.942, 14.223, 6.888], [9.868, 14.001, 10.078], [12.03, 12.118, 10.256], [4.045, 13.626, 8.189], [3.257, 2.183, 11.686], [4.895, 9.543, 10.706], [4.544, 7.123, 6.852], [13.312, 11.476, 14.671], [14.013, 13.577, 11.508], [0.761, 14.586, 9.765], [0.68, 8.331, 0.138], [6.616, 8.301, 14.135], [10.939, 8.902, 14.865], [11.142, 8.348, 4.471], [3.818, 9.4, 2.389], [3.521, 13.402, 12.626], [7.755, 12.494, 12.946], [2.15, 7.097, 9.054], [8.887, 13.338, 5.742], [7.71, 14.196, 1.622], [13.939, 9.038, 11.758], [14.845, 9.716, 3.252], [1.323, 11.947, 6.385], [8.171, 10.324, 2.461], [6.418, 7.047, 4.694], [5.411, 12.968, 10.582], [11.591, 12.033, 1.682], [2.381, 3.38, 9.332], [1.39, 9.283, 12.747], [15.03, 5.767, 14.571], [7.977, 9.755, 12.302], [1.77, 0.931, 6.321], [8.227, 12.646, 8.325], [4.775, 6.011, 1.008], [11.396, 14.533, 13.749], [10.683, 1.857, 12.786], [4.866, 13.234, 4.167], [14.749, 14.03, 3.101], [7.926, 1.623, 12.873], [13.46, 7.342, 3.435], [0.187, 13.383, 14.785], [12.252, 12.035, 5.405], [5.433, 0.735, 7.377], [5.467, 11.084, 5.762], [14.127, 2.737, 11.971], [2.873, 2.307, 0.433], [13.348, 4.994, 10.594], [10.407, 10.022, 8.164], [7.144, 1.017, 10.276], [1.906, 12.723, 1.726], [0.144, 2.05, 0.516], [4.083, 11.055, 0.087], [2.501, 7.922, 5.152], [7.452, 7.369, 8.833], [5.933, 4.017, 14.628]]}}, "notes_on_the_results": {"why_null": "Values of youngs_modulus_gpa, bulk_modulus_gpa and shear_modulus_gpa that aren't known to be sound are left out."}, "run_times": ["melt and quench on a learned NEP in LAMMPS, and an anneal on PET-MAD-S 1.6, 6 runs (100 atoms): 1,166 to 2,184 s each on 4 vCPUs (AMD EPYC).", "r²SCAN+rVV10 relaxation in our DFT code, 6 runs (100 atoms): 115 to 430 s each on 8 vCPUs (AMD EPYC).", "r²SCAN optical spectrum and HSE06 levels in our DFT code, 6 runs (100 atoms): 122 to 253 s each on 16 vCPUs (AMD EPYC, Intel Xeon)."]}